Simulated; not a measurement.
{"formula": "Ag6Zn6Sn", "space_group": "Immm", "property": "relaxed structure and formation energy", "method": {"name": "r²SCAN", "program": "dft", "known_error": "On alloys and other crystals with few anions or none in our tests, it missed measured formation enthalpies by 0.05 eV per atom and volumes by 1.5% on average. Its competing phases and elements may have used any of our builds. Put on one zero, their energies agreed within 0.13 meV per atom in nine of ten, but about one magnetic run in fifty ended in another state."}, "notes": ["A learned potential took the relaxation's first steps, and DFT finished it. No distortion of lower symmetry was looked for, except any that an order of spins or orbitals brings, so the crystal may be unstable against one.", "The values with spin–orbit coupling rest on a further run, with no atom moved. All the others leave it out.", "The hull is built from a list of measured and predicted phases of these elements, in the same method. Most of those were relaxed by a learned potential and then loosely by DFT, which in a few left the potential's cell as it was.", "In our tests the cohesive energies of 22 transition metals missed by 0.4 eV per atom on average, and a compound carries its elements' errors in proportion.", "The states at the Fermi level are averaged over about 0.1 eV.", "A label such as Ag1 counts that element's sites, in the structure's order.", "The formation energy is relative to fcc Ag, hcp Zn and grey Sn.", "Our list of phases has no other structure of this formula, so none was compared.", "r²SCAN puts grey tin, the reference for Sn, about 0.1 eV per atom too far below white tin, the metal (against the real difference in Mehl et al., arXiv:2010.07168). So a metal's formation energy can be about 0.1 eV too high for each Sn atom, as our fit to measured intermetallics also finds, with a wide scatter. That changes its energy above the hull only where elemental Sn is a competing phase."], "values": {"formation_energy_eV_per_atom": -0.002, "energy_above_hull_meV_per_atom": 43, "cohesive_energy_eV_per_atom": 2.26, "band_gap_eV": 0.0, "states_at_fermi_level_per_eV_per_atom": 0.25, "unenhanced_sommerfeld_coefficient_mJ_per_K2_per_mol_of_atoms": 0.58, "density_g_per_cm3": 8.92, "volume_Å3_per_atom": 16.59, "magnetic_order": "none", "formation_energy_with_spin_orbit_eV_per_atom": -0.002, "band_gap_with_spin_orbit_eV": 0.0, "states_at_fermi_level_with_spin_orbit_per_eV_per_atom": 0.25, "dimensions_of_bonding": 3, "is_polar": false, "nearest_neighbours_Å": {"Zn–Zn": 2.56, "Ag–Zn": 2.75, "Ag–Sn": 3.04}, "neighbours": {"Ag1": "6 Zn (2 at 2.79 and 4 at 2.81 Å), 7 Ag (1 at 2.80, 2 at 2.93 and 4 at 3.23 Å) and 1 Sn at 3.04 Å", "Ag2": "6 Zn (4 at 2.75 and 2 at 2.83 Å), 5 Ag (2 at 2.93, 2 at 3.13 and 1 at 3.26 Å) and 2 Sn at 3.04 Å", "Ag3": "6 Zn (4 at 2.75 and 2 at 2.76 Å), 7 Ag (1 at 2.77, 2 at 3.13 and 4 at 3.23 Å) and 1 Sn at 3.35 Å", "Zn1": "4 Zn at 2.56 Å, 6 Ag (2 at 2.76, 2 at 2.79 and 2 at 2.83 Å) and 2 Sn at 3.46 Å [distorted icosahedron]", "Zn2": "4 Zn (2 at 2.56 and 2 at 2.57 Å), 6 Ag (4 at 2.75 and 2 at 2.81 Å) and 2 Sn at 3.49 Å [distorted icosahedron]", "Sn": "8 Ag (6 at 3.04 and 2 at 3.35 Å) and 12 Zn (4 at 3.46 and 8 at 3.49 Å)"}, "lowest_mixture_of_other_formulas": [{"formula": "Ag6Zn7", "space_group": "R-3m", "share_of_atoms": 0.75, "formation_energy_eV_per_atom": -0.052, "structure_is_from": "Alexandria"}, {"formula": "Ag2Zn", "space_group": "P-62m", "share_of_atoms": 0.173, "formation_energy_eV_per_atom": -0.038, "structure_is_from": "Alexandria"}, {"formula": "Sn", "share_of_atoms": 0.077}], "energy_above_that_mixture_meV_per_atom": 43}, "structure": {"cell": {"a": 5.133, "b": 8.882, "c": 9.461}, "sites": [["Ag", "4g", 0, 0.3423, 0], ["Ag", "4h", 0, 0.3165, 0.5], ["Ag", "4i", 0, 0, 0.3538], ["Zn", "4j", 0.5, 0, 0.2451], ["Zn", "8k", 0.25, 0.25, 0.25], ["Sn", "2a", 0, 0, 0]], "relaxed_in": "r²SCAN", "before_relaxation": {"source": "a calculated one from the Alexandria database", "space_group": "Immm", "cell": {"a": 5.159, "b": 9.018, "c": 9.643}, "sites": [["Ag", "4g", 0, 0.3434, 0], ["Ag", "4h", 0, 0.3163, 0.5], ["Ag", "4i", 0, 0, 0.3543], ["Zn", "4j", 0.5, 0, 0.2443], ["Zn", "8k", 0.25, 0.25, 0.25], ["Sn", "2a", 0, 0, 0]]}}, "notes_on_the_results": {"notes": ["No lower state came from starting with parallel spins."]}, "run_times": {"relaxation_and_ground_state": ["The learned potential PET-MAD, first guess at the structure, which DFT may not use (13 atoms): 12 s on 4 vCPUs (AMD EPYC).", "r²SCAN single point, 4 runs (13 atoms): from 18 s (160 k-points, light settings) to 47 s (160 k-points, spin-polarised, light settings) on 4 vCPUs (Intel Xeon), summing to 1.9 min.", "r²SCAN single point (13 atoms, 500 k-points): 9 s on 16 vCPUs (Intel Xeon).", "r²SCAN relaxation, 2 runs (13 atoms): 18 s (180 k-points, 5 steps) and 22 s (500 k-points, 4 steps) on 16 vCPUs (Intel Xeon).", "r²SCAN single point with band energies (13 atoms, 256 k-points, bands at 228 k-points): 34 s on 16 vCPUs (Intel Xeon).", "r²SCAN single point with density of states (13 atoms, 108 k-points, 864-point k-mesh for the density of states): 10 s on 16 vCPUs (Intel Xeon).", "r²SCAN+SOC single point with density of states (13 atoms, 108 k-points, 864-point k-mesh for the density of states): 73 s on 16 vCPUs (Intel Xeon).", "Together these used 53 vCPU-minutes."]}}